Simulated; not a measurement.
{"formula": "AcAgMo2O8", "space_group": "P-3m1", "property": "refractive index and optical absorption", "method": {"name": "r²SCAN by independent particles, moved to HSE06's gap, without excitons, local fields, phonons or spin–orbit coupling", "program": "our DFT code", "known_error": "In our tests on 54 crystals with direct gaps over 1.2 eV, it missed the refractive index measured below the gap by 3% on average, while Abbe numbers were about a quarter too high, and absorption near the edge was often only half the measured."}, "notes": ["The onsets share the error of HSE06's gap. In our tests on 35 oxides of early transition metals to which it gave over 4 eV, HSE06's gap was always wider than the measured one, mostly an edge of absorption, by 1.0 eV on average.", "The remaining notes are on the crystal's structure and ground state.", "r²SCAN puts Cu's and Ag's filled d levels too high, so such a compound's gap is typically 0.8 to 1.5 eV too narrow, and can close."], "caution": "Some of these results are doubtful; see the notes after them.", "structure": {"cell": {"a": 6.145, "c": 6.817}, "sites": [["Ag", "1a", 0, 0, 0], ["Ac", "1b", 0, 0, 0.5], ["Mo", "2d", "1/3", "2/3", 0.1699], ["O", "2d", "1/3", "2/3", 0.919], ["O", "6i", 0.1743, 0.8257, 0.2561]], "relaxed_in": "r²SCAN", "starting_structure": "a calculated one from the Alexandria database"}, "values": {"refractive_index_at_long_wavelengths": 1.89, "electronic_permittivity": 3.57, "refractive_index_at_589_nm": 1.93, "refractive_index_at_589_nm_by_polarisation": {"across c": 1.92, "along c": 1.95}, "birefringence_at_long_wavelengths": 0.035, "birefringence_at_589_nm": 0.03, "abbe_number": 30, "onset_of_direct_absorption_at_1_per_μm_eV": 4.84, "onset_above_band_gap_eV": 0.03, "onset_of_direct_absorption_at_10_per_μm_eV": 4.87, "direct_absorption_at_589_nm_per_μm": 0, "efficiency_of_an_ideal_solar_cell_0.5_μm_thick_by_direct_absorption_percent": 0.0}, "ground_state": {"method": "r²SCAN", "program": "our DFT code", "energy_above_hull_meV_per_atom": 80, "magnetic_order": "none"}, "repeats": [{"of": "an absorption spectrum", "report": ["Optical spectrum by independent particles, in VASP with r²SCAN, on the structure that r²SCAN relaxed in our DFT code, without excitons, local fields, phonons or spin–orbit coupling. It takes from our DFT code what the highest bands add to ε₁. VASP's own direct gap at our DFT code's k-point is 3.63 eV, against 3.63 in our DFT code. VASP's spectrum is moved to the first run's gaps in HSE06, which weren't repeated here.", "It gives: photon energy at which absorption reaches 1 per μm, 4.84 eV; height of the onset of absorption above the band gap, 0.03 eV; absorption coefficient at 589 nm, 0.00 per μm; spread of the onset of absorption between polarisations, 0.00 eV; refractive index at 589 nm, 1.93; birefringence at 589 nm, 0.030; electronic permittivity by independent particles, 3.56; Abbe number, 29.5; long-wave birefringence by independent particles, 0.035; limiting solar efficiency of a film 500 nm thick, 0.0%.", "Its Kane energy, 0.00 eV, doesn't describe the edge, since other k-points absorb strongly just above the gap."]}], "notes_on_the_results": {"notes": ["Every transition is moved up by 1.21 eV, which makes the least direct gap 4.84 eV, as in HSE06. The band gap in HSE06 is 4.81 eV, and without phonons nothing is absorbed between the two.", "The transition across r²SCAN's least direct gap, at M, is forbidden or nearly so: its Kane energy 2|p|²/m is under 0.01 eV. The first transition at that point whose mean Kane energy is 1 eV or more lies 1.84 eV higher. But absorption is strong just above that gap, so the transition across the least direct gap doesn't describe the edge.", "Up to 12 eV, the mean ε₂, smoothed by 0.1 eV, has 5 peaks, of which the lowest in energy and the most prominent are 1.9 at 5.2 eV, 6.0 at 6.6 eV, 4.0 at 8.3 eV and 5.7 at 9.5 eV.", "Spin–orbit coupling, which is left out, narrows the least direct gap by 0.09 eV, and may move the onsets by as much."]}, "run_times": {"this_property": ["Our DFT code, HSE06 single point with band energies (12 atoms, 3×3×3 k-mesh, bands at 4 k-points): 35 s on 16 vCPUs (Intel Xeon).", "Our DFT code, r²SCAN single point with independent-particle optics, 2 runs (12 atoms, 100 k-points): 28 s (1 k-point for the optics, 46 empty bands) and 13 min (67 empty bands, k·p interpolation between the k-points) on 4 vCPUs (Intel Xeon).", "Together these used 61 vCPU-minutes."]}}